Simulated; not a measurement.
{"formula": "Ti6Sn2C", "space_group": "Fm-3m", "property": "Mössbauer parameters", "of": {"nucleus": "119Sn"}, "method": {"name": "r²SCAN", "program": "dft", "known_error": "In our tests its isomer shifts missed 27 measured ones by 0.12 mm/s on average, and its splittings were typically a quarter off, and too large for tin(II)."}, "notes": ["The parameters are for atoms at rest. Velocities are for the γ ray of 23.87 keV.", "The isomer shift is against CaSnO₃ or SnO₂, from the density at the nucleus by a straight line that is fitted to the measured shifts of 27 sites. How well it ranks similar crystals hasn't been tested.", "The values leave out spin–orbit coupling."], "caution": "The crystal's structure or ground state is in some doubt; see the notes after the results.", "values": {"sites": {"Sn": {"isomer_shift_mm_per_s": 1.49, "quadrupole_splitting_mm_per_s": 0}}}, "structure": {"cell": {"a": 8.368}, "sites": [["Ti", "24e", 0.256, 0, 0], ["Sn", "8c", 0.25, 0.25, 0.25], ["C", "4a", 0, 0, 0]], "relaxed_in": "r²SCAN", "starting_structure": "a calculated one from the Alexandria database"}, "ground_state": {"method": "r²SCAN", "program": "dft", "energy_above_hull_meV_per_atom": 28, "magnetic_order": "none"}, "notes_on_the_results": {"notes": ["By Löwdin's projections, Sn's valence shell holds 1.36 s and 3.38 p electrons. These counts move charge from anions to cations, so they compare only between sites with like neighbours, and to about 0.03 electron. In a few test crystals an s electron was worth about +3.6 mm/s of shift, and a p electron −0.4.", "The remaining notes are on the crystal's structure and ground state.", "Another structure of this formula, one built by analogy with a form of Ti₆Sn₂N, in space group P-3m1, lies 21 meV per atom below the crystal."]}, "run_times": {"this_property": ["r²SCAN single point with electric field gradients, 2 runs (9 atoms): 10 s (11×11×11 k-mesh) and 17 s (14×14×14 k-mesh) on 4 vCPUs (AMD EPYC).", "r²SCAN single point (9 atoms, 9×9×9 k-mesh): 7 s on 4 vCPUs (AMD EPYC).", "Together these used 2.3 vCPU-minutes."]}}